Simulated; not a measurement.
{"formula": "CaPt2InSn", "space_group": "P2_1/m", "property": "orbital make-up of the electronic states", "method": {"name": "r²SCAN, with Löwdin's projections of the states", "program": "our DFT code", "known_error": "In our tests on 61 crystals, our DFT code and VASP agreed within 0.05 eV on a centre and 1 point on a share nine times in ten, but another choice of orbitals often changes a share by 10 to 60% of itself, and typically moves a centre by 0.1 eV, or by 0.3 for an early metal's d and 0.7 for a metal's p."}, "notes": ["Our DFT code projects the states on free atoms' orbitals, made orthogonal by Löwdin's method, and our own script averages over energy, so counts and shares are approximate.", "A shell's centre is the mean energy of the middle 80% of its filled states, over all its element's atoms, and its marks are the means around their 10% and 90% points. Its count includes its share of the bonds, so a formally empty shell has one too.", "Energies are from the Fermi level, and states are counted down to −12 eV, or −17 for In 5s, In 5p, Sn 5s and Sn 5p. A shell may have gaps between its marks, so its centre is a mean and needn't be a level. Weight in a distant band can pull a mark far out, and the centre too.", "Densities of states are of both spins, and are converged to about 5%, except beside narrow peaks and in dips. Those at the Fermi level are averaged over about 0.1 eV, so beside a steep edge they take in its tail.", "The rest of the states lies in shells that aren't named, such as most elements' outer s, or in no orbital, as between the atoms. Most metals' empty p shells aren't projected on, so their neighbours' counts and shares take in part of that weight.", "The empty d shell of Ca is projected on for the shares, and not for the counts.", "The d shell of Ca is wide enough to take in part of the neighbours' states, so its weight at the Fermi level can be too high.", "These states are calculated without spin–orbit coupling, which would split In 5p, Pt 5d and Sn 5p."], "structure": {"cell": {"a": 4.83, "b": 4.553, "c": 10.289, "beta": 95.35}, "sites": [["Ca", "2e", 0.2403, 0.25, 0.2402], ["Pt", "2e", 0.288, 0.25, 0.6345], ["Pt", "2e", 0.8299, 0.25, 0.0014], ["In", "2e", 0.7619, 0.25, 0.5079], ["Sn", "2e", 0.3119, 0.25, 0.8865]], "relaxed_in": "r²SCAN", "starting_structure": "a calculated one from the Open Quantum Materials Database"}, "values": {"filled_shells": {"Pt 5d": {"electrons_per_atom": 9.2, "centre_eV": -3.4, "lower_mark_eV": -5.0, "upper_mark_eV": -2.0}, "In 5s": {"electrons_per_atom": 1.3, "centre_eV": -5.83, "lower_mark_eV": -8.4, "upper_mark_eV": -1.5}, "In 5p": {"electrons_per_atom": 2.2, "centre_eV": -3.19, "lower_mark_eV": -6.9, "upper_mark_eV": -0.4}, "Sn 5s": {"electrons_per_atom": 1.5, "centre_eV": -7.93, "lower_mark_eV": -9.8, "upper_mark_eV": -2.0}, "Sn 5p": {"electrons_per_atom": 2.9, "centre_eV": -3.56, "lower_mark_eV": -6.0, "upper_mark_eV": -0.6}}, "states_at_the_fermi_level_per_eV_per_atom": 0.43, "mean_states_per_eV_per_atom_in_ranges_from_the_fermi_level": {"−1.5 to 0 eV": 0.42, "−0.3 to 0 eV": 0.39, "0 to 0.3 eV": 0.46, "0 to 1.5 eV": 0.4}, "shares_at_the_fermi_level_percent": {"In 5p": 24, "Pt 5d": 23, "Sn 5p": 20, "Ca 3d": 15, "Sn 5s": 4, "In 5s": 2, "the rest": 12}, "states_at_the_fermi_level_per_eV_per_atom_of_its_element": {"Ca 3d": 0.32, "Pt 5d": 0.24, "In 5s": 0.054, "In 5p": 0.52, "Sn 5s": 0.079, "Sn 5p": 0.43}}, "ground_state": {"method": "r²SCAN", "program": "our DFT code", "energy_above_hull_meV_per_atom": 41, "magnetic_order": "none"}, "notes_on_the_results": {"notes": ["Within 1.5 eV of the Fermi level the density of states, per eV and atom and averaged over about 0.1 eV, is highest (0.48) at −0.75 eV. Within 1.5 eV of the Fermi level it is lowest (0.33) at +1.35 eV."]}, "run_times": {"this_property": ["Our DFT code, r²SCAN single point with density of states, 2 runs (10 atoms, 256 k-points, 1,470-point k-mesh for the density of states): 41 to 48 s each on 16 vCPUs (AMD EPYC).", "Of these, the runs added for the analysis of the shells (methods run: r²SCAN) used 13 vCPU-minutes.", "Of these, the runs added for the analysis of the Fermi level (methods run: r²SCAN) used 11 vCPU-minutes.", "A calculation may also rest on runs that weren't added for it."]}}